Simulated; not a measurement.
{"formula": "Hf3FePt12", "space_group": "P4/mmm", "property": "relaxed structure and formation energy", "method": {"name": "r²SCAN", "program": "our DFT code", "known_error": "On magnetic metals in our tests, it missed measured formation enthalpies by 0.08 eV per atom and volumes by 2% on average. Its competing phases and elements may have used any of our builds. Put on one zero, their energies agreed within 0.13 meV per atom in nine of ten, but about one magnetic run in fifty ended in another state."}, "notes": ["A learned potential took the relaxation's first steps, and DFT finished it. No distortion of lower symmetry was looked for, except any that an order of spins or orbitals brings, so the crystal may be unstable against one.", "The values with spin–orbit coupling rest on a further run, with no atom moved and the spins started along c. All the others leave it out. In our tests on six compounds, our DFT code and VASP differed by 0.01 eV per atom on average in the coupling's effect on the formation energy.", "The hull is built from a list of measured and predicted phases of these elements, in the same method. Most of those were relaxed by a learned potential and then loosely by DFT, which in a few left the potential's cell as it was.", "In our tests the cohesive energies of 22 transition metals missed by 0.4 eV per atom on average, and a compound carries its elements' errors in proportion.", "The states at the Fermi level are averaged over about 0.1 eV.", "A label such as Hf1 counts that element's sites, in the structure's order.", "The formation energy is relative to hcp Hf, ferromagnetic bcc Fe and fcc Pt.", "Our list of phases has no other structure of this formula, so none was compared.", "r²SCAN puts the magnetic metals Cr, Fe and Co too low in energy beside many of their compounds, so one that has been made can seem unstable, most of all where that element is among its competing phases. In our tests, the formation energies of CoSb, Co₂P, Zr₂Co, HfCo₂, FeGe, FeSi and Cr₃Si lay about 0.1 to 0.2 eV per atom above measured ones, but those of Pt's alloys with Cr or Fe (CrPt₃, FePt, FePt₃ and Fe₃Pt) lay about as far below.", "r²SCAN can give a metal moments that are too large, or that the real one lacks, and can choose the wrong order."], "structure": {"cell": {"a": 3.982, "c": 15.885}, "sites": [["Hf", "1a", 0, 0, 0], ["Hf", "2g", 0, 0, 0.2559], ["Fe", "1b", 0, 0, 0.5], ["Pt", "1c", 0.5, 0.5, 0], ["Pt", "1d", 0.5, 0.5, 0.5], ["Pt", "2h", 0.5, 0.5, 0.2525], ["Pt", "4i", 0, 0.5, 0.1264], ["Pt", "4i", 0, 0.5, 0.3792]], "relaxed_in": "r²SCAN", "before_relaxation": {"source": "a calculated one from the Alexandria database", "space_group": "P4/mmm", "cell": {"a": 4.007, "c": 16.014}, "sites": [["Hf", "1a", 0, 0, 0], ["Hf", "2g", 0, 0, 0.2558], ["Fe", "1b", 0, 0, 0.5], ["Pt", "1c", 0.5, 0.5, 0], ["Pt", "1d", 0.5, 0.5, 0.5], ["Pt", "2h", 0.5, 0.5, 0.2522], ["Pt", "4i", 0, 0.5, 0.1263], ["Pt", "4i", 0, 0.5, 0.3792]]}}, "values": {"formation_energy_eV_per_atom": -0.939, "energy_above_hull_meV_per_atom": 0, "cohesive_energy_eV_per_atom": 6.68, "band_gap_eV": 0.0, "states_at_fermi_level_per_eV_per_atom": 0.29, "unenhanced_sommerfeld_coefficient_mJ_per_K2_per_mol_of_atoms": 0.68, "density_g_per_cm3": 19.34, "volume_Å3_per_atom": 15.74, "magnetic_order": "antiferromagnetic", "kind_of_order_is_decided_in_this_method": true, "net_moment_μB_per_formula_unit": 0.0, "formation_energy_with_spin_orbit_eV_per_atom": -0.913, "band_gap_with_spin_orbit_eV": 0.0, "states_at_fermi_level_with_spin_orbit_per_eV_per_atom": 0.29, "dimensions_of_bonding": 3, "is_polar": false, "nearest_neighbours_Å": {"Fe–Pt": 2.77, "Pt–Pt": 2.77, "Hf–Pt": 2.79}, "neighbours": {"Hf1 and Hf2": "12 Pt at 2.79 to 2.86 Å [cuboctahedron]", "Fe": "12 Pt (8 at 2.77 and 4 at 2.82 Å) [cuboctahedron]", "Pt1 and Pt3": "4 Hf at 2.82 Å and 8 Pt at 2.82 to 2.83 Å [cuboctahedron]", "Pt2": "8 Pt at 2.77 Å and 4 Fe at 2.82 Å [cuboctahedron]", "Pt4": "8 Pt (6 at 2.82 and 2 at 2.83 Å) and 4 Hf (2 at 2.83 and 2 at 2.86 Å) [cuboctahedron]", "Pt5": "2 Fe at 2.77 Å, 8 Pt (2 at 2.77, 4 at 2.82 and 2 at 2.83 Å) and 2 Hf at 2.79 Å [cuboctahedron]"}, "shortest_distances_of_other_pairs_Å": {"Hf–Fe": 3.88, "Hf–Hf": 3.98, "Fe–Fe": 3.98}, "lowest_mixture_of_other_formulas": [{"formula": "Hf2FePt9", "space_group": "P4/mmm", "share_of_atoms": 0.75, "formation_energy_eV_per_atom": -0.868, "structure_is_from": "Alexandria"}, {"formula": "HfPt3", "space_group": "P6_3/mmc", "share_of_atoms": 0.25, "formation_energy_eV_per_atom": -1.15, "structure_is_from": "the Materials Project"}], "energy_above_that_mixture_meV_per_atom": 0}, "notes_on_the_results": {"notes": ["The relaxed crystal is itself among the listed phases, one from Alexandria."]}, "run_times": {"relaxation_and_ground_state": ["The learned potential PET-OMat, first guess at the structure, which DFT may not use (16 atoms): 7 s on 4 vCPUs (Intel Xeon).", "Our DFT code, r²SCAN single point, 2 runs (16 atoms): 20 s (32 k-points, spin-polarised) and 23 s (243 k-points, light settings) on 4 vCPUs (AMD EPYC).", "Our DFT code, r²SCAN single point, 12 runs (spin-polarised): from 8 s (16 atoms, 243 k-points, light settings) to 2.7 min (32 atoms, 288 k-points) on 16 vCPUs, summing to 8.1 min.", "Our DFT code, r²SCAN relaxation, 3 runs (spin-polarised, 4 steps): from 27 s (16 atoms, 196 k-points) to 4.0 min (32 atoms, 288 k-points) on 16 vCPUs (AMD EPYC), summing to 5.6 min.", "Our DFT code, r²SCAN single point with band energies (32 atoms, 288 k-points, bands at 118 k-points, spin-polarised): 4.4 min on 16 vCPUs (AMD EPYC).", "Our DFT code, r²SCAN single point with density of states (32 atoms, 50 k-points, 400-point k-mesh for the density of states, spin-polarised): 68 s on 16 vCPUs (AMD EPYC).", "Our DFT code, r²SCAN+SOC single point with density of states (32 atoms, 50 k-points, 400-point k-mesh for the density of states): 7.2 min on 16 vCPUs (AMD EPYC).", "Together these used 7.1 vCPU-hours."]}}